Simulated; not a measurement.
{"formula": "Ge4Se3S", "space_group": "P-1", "property": "pair of antisites", "of": {"defect": "S and Se on each other's sites", "charge": 0}, "method": {"name": "r²SCAN+rVV10 supercell, relaxed in a fixed cell", "program": "dft", "known_error": "It wasn't checked against measurement; in seven tests a larger cell changed it by up to 0.34 eV, and may change it by more where the two atoms aren't neighbours or leave their sites."}, "notes": ["Two nearby atoms of unlike elements, from among S and Se, were exchanged in a supercell of 64 atoms that repeats every 11.8 Å, and all atoms were relaxed in the fixed cell.", "Only the neutral defect was calculated, though in a crystal with a gap a charged one may cost less.", "An element's sites are numbered in the order in which the structure lists them.", "The remaining notes are on the crystal's structure and ground state.", "The gap in r²SCAN+rVV10 is typically 20 to 30% too narrow, by our tests."], "values": {"energy_to_exchange_two_nearby_atoms_eV": -0.01}, "structure": {"cell": {"a": 5.877, "b": 5.877, "c": 11.481, "alpha": 101.78, "beta": 102.24, "gamma": 100.62}, "sites": [["Ge", "2i", 0.1279, 0.2457, 0.1247], ["Ge", "2i", 0.2415, 0.6162, 0.6207], ["Ge", "2i", 0.244, 0.8698, 0.3799], ["Ge", "2i", 0.3624, 0.255, 0.8678], ["Se", "2i", 0.2074, 0.6968, 0.1511], ["Se", "2i", 0.2975, 0.8065, 0.8499], ["Se", "2i", 0.3034, 0.2988, 0.3547], ["S", "2i", 0.1889, 0.2113, 0.6501]], "relaxed_in": "r²SCAN+rVV10", "starting_structure": "an ordered model of a disordered alloy, made by putting other elements into a structure from the Materials Project or the Crystallography Open Database and relaxing it with the learned potential PET-OMat"}, "ground_state": {"method": "r²SCAN+rVV10", "program": "dft", "energy_above_hull_meV_per_atom": 31, "magnetic_order": "none"}, "notes_on_the_results": {"notes": ["The cheapest pair is S–Se1 (3.67 Å), whose exchange takes −0.01 eV. Since that is below zero, the crystal is lower with some atoms exchanged than in this order.", "The mean distance to the atoms that were nearest to each site goes from 2.44 to 2.56 Å with Se on S's site (3 Ge) and from 2.55 to 2.44 Å with S on Se1's site (3 Ge).", "The crystal's gap in r²SCAN+rVV10 is 1.11 eV, and the swap leaves no level deep in it, and no free electrons or holes.", "A learned potential (PET-OMat) gave DFT its first guesses, and found no other low minimum by pushing the atoms around this pair, leaving aside any in which it goes back. Also relaxed: S–Se1 (3.63 Å), at the same energy; S–Se2 (3.63 Å), at the same energy; S–Se2 (3.67 Å), at the same energy; S–Se3 (3.75 Å), at the same energy; S–Se3 (3.76 Å), at the same energy; S–Se3 (3.71 Å), 0.01 eV higher. The relaxation kept any symmetry that the pair has, which may be all that stops its atoms from going back."]}, "run_times": {"this_property": ["The learned potential PET-OMat, relaxations of a supercell with an antisite pair (64 atoms, 7 defect positions): 20 s on 16 vCPUs (Intel Xeon).", "r²SCAN+rVV10 relaxation in a fixed cell, 8 runs (64 atoms, 4 k-points): from 37 s to 52 s (both of those: 4 steps) on 16 vCPUs (AMD EPYC), summing to 5.7 min.", "r²SCAN+rVV10 single point, 22 runs: from 8 s (16 atoms, 48 k-points) to 68 s (64 atoms, 12 k-points) on 16 vCPUs, summing to 17 min.", "r²SCAN+rVV10 single point (16 atoms, 16 k-points): 11 s on 4 vCPUs (Intel Xeon 6975P-C).", "Together these used 6.2 vCPU-hours.", "Its runs, timed or not, include those on the perfect crystal."]}}